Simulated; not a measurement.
{"formula": "SrLa5Mg6", "space_group": "Immm", "property": "magnetic moments under pressure", "method": {"name": "r²SCAN, from cells of slightly less and more volume with the shape and atoms relaxed, at 0 K", "program": "dft", "known_error": "In our tests of r²SCAN on three strongly magnetic metals, the net moment's fall with pressure was within 12% of the measured one in two of them, but three times too small in YFe₂, and in 29 crystals whose d ln m/d ln V was 1 or more, another meta-GGA found no magnetic order in half, and typically differed by a factor of two in the rest."}, "caution": "The crystal's structure or ground state is in some doubt; see the notes after the results.", "values": {"log_moment_slope_with_log_volume": 14.3, "hydrostatic_bulk_modulus_GPa": 30.9}, "structure": {"cell": {"a": 5.68, "b": 8.024, "c": 17.011}, "sites": [["Sr", "2a", 0, 0, 0], ["La", "2d", 0.5, 0, 0.5], ["La", "4i", 0, 0, 0.3303], ["La", "4j", 0.5, 0, 0.1649], ["Mg", "4h", 0, 0.236, 0.5], ["Mg", "8l", 0, 0.2558, 0.1688]], "relaxed_in": "r²SCAN", "starting_structure": "a calculated one from the Alexandria database"}, "ground_state": {"method": "r²SCAN", "program": "dft", "energy_above_hull_meV_per_atom": 21, "magnetic_order": "ferromagnetic", "kind_of_order_is_decided_in_this_method": false}, "notes_on_the_results": {"notes": ["With 2% less and more volume (steps of 0.02 in ln V), and the shape and atoms relaxed, in the same magnetic order, the pressure changes by +0.64 and −0.60 GPa, which is a bulk modulus of 30.9 GPa. Each 1% of volume changes a by 0.32%, b by 0.35% and c by 0.32%.", "The integral of the spin density's size, which is 0.05 μB per atom, changes by −30.51% when squeezed and by +26.61% when stretched, so d ln m/d ln V is 14.28. The net moment changes by −0.103 and +0.070 μB per formula unit.", "The remaining notes are on the crystal's structure and ground state.", "The magnetic order is undecided, since the lowest states are too close to rank with confidence. DFT often gives a metal weak moments that the real one lacks, so this one's may not be real."]}, "run_times": {"this_property": ["r²SCAN relaxation in a fixed cell, 6 runs (12 atoms, 240 k-points, spin-polarised): from 56 s (2 steps) to 79 s (3 steps) on 16 vCPUs (AMD EPYC), summing to 6.6 min."]}}